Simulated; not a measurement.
{"formula": "Ge2ON2", "space_group": "Cmc2_1", "property": "point defect", "of": {"defect": "Al on Ge's site"}, "method": {"name": "DD-RSH-CAM supercell at one k-point, with the atoms held where r²SCAN left them after a search in PBEsol, and corrected for its size", "program": "VASP 6.6.1, with our DFT code for the band gap and the permittivities, and pydefect 0.10.1 for the correction", "known_error": "Four deep acceptors' levels were 0.4 to 1.2 eV deeper than measured."}, "notes": ["Charges from +1 to −1 were calculated, in a supercell of 60 atoms whose images lie 9.8 Å apart. There, at one mean-value k-point, away from Γ, VASP relaxed eight defect structures with PBEsol, and then, with r²SCAN, the best at each charge that the defect held. A relaxation stops, often at its first step in the second functional, once it is predicted to gain under 4 meV more in the first or 8 meV in the second, and that gain is counted. One that runs out of steps may have up to 50 meV left. The size correction (after Kumagai and Oba) uses a static permittivity of 6.6 to 7.6 by axis.", "Only the nearest neighbours are listed, so longer bonds may be left out.", "In our tests on nine oxides of Zn, Cd or main-group metals, DD-RSH-CAM's gap was always wider than the measured one, by 0.7 eV on average. So this gap may be too wide, and levels may lie nearer one edge or both than is given.", "The remaining notes are on the crystal's structure and ground state.", "The gap in r²SCAN is typically 20 to 30% too narrow, by our tests."], "caution": "Some of these results are doubtful; see the notes after them.", "structure": {"cell": {"a": 9.33, "b": 5.775, "c": 5.124}, "sites": [["Ge", "8b", 0.1751, 0.1542, 0], ["O", "4a", 0, 0.2404, 0.0817], ["N", "8b", 0.2083, 0.1283, 0.6508]], "relaxed_in": "r²SCAN", "starting_structure": "a measured one from the Crystallography Open Database"}, "values": {"host_band_gap_eV": 5.72, "stable_charges": [0, -1], "further_charges_may_be_stable": true, "transition_levels": [{"charges": "0/-1", "above_valence_band_eV": 2.05, "below_conduction_band_eV": 3.67}]}, "ground_state": {"method": "r²SCAN", "program": "our DFT code", "energy_above_hull_meV_per_atom": 4, "magnetic_order": "none"}, "notes_on_the_results": {"notes": ["VASP then ran DD-RSH-CAM on three of the defect's structures and on the perfect cell, with the atoms held. Those are the states that were stable in r²SCAN or might become so, and the hybrid hasn't tested any other charge. The valence-band top is the perfect cell's highest level, moved by r²SCAN's step from its k-point to the true top, and the gap of 5.7 eV is DD-RSH-CAM's by our DFT code. DD-RSH-CAM's share of exact exchange falls from 100% at short range to 26% at long range, which is the inverse of the crystal's electronic permittivity, and is half way between at 0.4 Å.", "As the Fermi level rises through the gap, the defect's charge goes from 0 to −1. (0/−1) lies 2.05 eV above the valence-band top and 3.67 eV below the conduction-band bottom. No positive state was found to be stable in the gap (but no starting structure put a second hole into the first one's distortion).", "Counting from the valence-band top, the study from r²SCAN's energies, in HSE06's gap of 4.4 eV, has (0/−1) at 1.39 eV. That puts (0/−1) 3.04 eV below HSE06's conduction-band bottom. That study's energy at a charge of 0 isn't plain r²SCAN's, whose self-interaction tends to spread a carrier. The trapped hole's energy is taken from its orbital, as calculated in the same structure without that carrier.", "At a charge of −1, it has 1 O at 1.73 Å and 3 N at 1.84 Å, where Ge had 1 O at 1.76 Å and 3 N at 1.83 Å. At a charge of 0, with one unpaired electron and 80% of the atoms' spin on one N, it has 1 O at 1.71 Å and 3 N at 1.82 to 1.91 Å, where Ge had 1 O at 1.76 Å and 3 N at 1.83 Å.", "At a charge of −1, DD-RSH-CAM leaves a force of 0.9 eV/Å, net of any in the perfect cell, on an atom, so that state might gain up to some tenths of an eV by relaxing. With self-interaction taken out, the study in r²SCAN traps a hole 1.39 eV from the valence-band top, at a charge of 0. Methods can differ by half an eV or more on such a carrier, even on one structure.", "The remaining notes are on the crystal's structure and ground state.", "Only estimates put some other structures of this formula higher, so one may still be lower. They rest partly on a stored DFT result in VASP's r²SCAN, shifted by a fit to the scale of our DFT code's r²SCAN, and partly on structures that a learned potential relaxed, and DFT didn't."]}, "run_times": {"this_property": ["Our DFT code, r²SCAN DFPT permittivity and Born charges with their ground state (10 atoms, 72 k-points, further k-points of its own for the field's response): 17 s on 16 vCPUs (Intel Xeon).", "Our DFT code, RPA@r²SCAN dielectric matrix at one q-point with its ground state (10 atoms, 4 k-points, 1,239 empty bands, 150 eV screening cutoff): 22 s on 16 vCPUs (AMD EPYC).", "Our DFT code, DD-RSH-CAM single point (10 atoms, 48 k-points): 25 s on 16 vCPUs (AMD EPYC).", "Our DFT code, DD-RSH-CAM's screened stand-in single point with band energies (10 atoms, 48 k-points, bands at 2 k-points): 54 s on 16 vCPUs (AMD EPYC).", "Our DFT code, r²SCAN single point (10 atoms, 72 k-points): 11 s on 4 vCPUs (AMD EPYC).", "Our DFT code, HSE06 single point with band energies (10 atoms, 48 k-points, bands at 2 k-points): 41 s on 16 vCPUs (AMD EPYC).", "Our DFT code, r²SCAN single point with band energies (10 atoms, 180 k-points, bands at 4 k-points): 15 s on 4 vCPUs (AMD EPYC).", "Our DFT code, r²SCAN DFPT Γ-point phonons, permittivity and Born charges with their ground state (10 atoms, 72 k-points, further k-points of its own for the field's response): 11 s on 16 vCPUs (AMD EPYC).", "pydefect, finite-size charge corrections, 14 runs: 2 to 4 s each on 4 vCPUs, summing to 34 s.", "Its runs, timed or not, include those on the perfect crystal, and the semilocal search for the defect's structures."]}}